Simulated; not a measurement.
{"series": "Ti(CH3)2(Cp)* (Cp is cyclopentadienyl, C5H5), on the clean faces of conductors", "what_changes": "the face", "about": "These values are gathered from the members' own records, and the series may have further members that aren't given here. A pair of members is compared in the methods that have both. The methods disagree on it if two put it in opposite orders, each by more than any stated margin, and it's otherwise too close to tell if one is within that margin. Signs are counted likewise. A percentage is null where the mean size is within the margin. Agreement between methods doesn't show that they're right.", "quantities": [{"quantity": "the energy of Ti(solid) + 7 CH4(g) → Ti(CH3)2(Cp)* + 8.5 H2(g), in eV", "methods_and_checks": ["Plane-wave PAW DFT. rev-vdW-DF2 made the structures and vibrations, from starts that learned potentials proposed, and r²SCAN+rVV10, optB88-vdW and RPBE are single points on those structures. optB88-vdW is close kin to rev-vdW-DF2, so their agreement shows little, and RPBE has no dispersion, so it binds large fragments too weakly. A star marks what is adsorbed. Each fragment is alone in its cell on a clean face, where a film that grows is crowded and rough. Energies are electronic, with no zero-point energy unless they say so. Against 9 binding energies of H, O and small molecules on Ru, Rh and Ir, derived from measurements, the mean absolute error was 0.33 eV (29% of the mean size) in rev-vdW-DF2, 0.49 (43%) in r²SCAN+rVV10, 0.33 (29%) in optB88-vdW and 0.29 (25%) in RPBE. In rev-vdW-DF2, all of them were too strong. RPBE's error is mostly that of NH₃ and two alkanes, which it binds too weakly or not at all. In rev-vdW-DF2, 7 differences between them of over 0.2 eV (0.61 on average) were 25% off, and 100% had the right sign. So rev-vdW-DF2 missed our pass mark (0.2 eV and 25%, with differences under 50% off and 85% right in sign). Trends between faces are barely tested. No measured case had a halogen, a precursor or a large ligand, or was on Mo or a compound. In all 26 whole reactions that were checked against tabulated enthalpies (of metal halides, carbonyls and RuO₄), all four methods put the way from the gaseous precursor to the film too far uphill, by a mean 1.6 to 1.9 eV a molecule (47% to 57% of the mean size). Their spread doesn't show this error, and how it's shared among the steps is unknown."], "members": [{"member": "Al₃Ti(110)", "note": "It has a moment in r²SCAN+rVV10 that differs from rev-vdW-DF2's by over 2 μB, so that energy may include the slab's own magnetism.", "rev-vdW-DF2": 5.21, "r²SCAN+rVV10": 5.64, "optB88-vdW": 5.11, "RPBE": 7.18}, {"member": "C49-TiSi₂(021)", "rev-vdW-DF2": 4.91, "r²SCAN+rVV10": 5.34, "optB88-vdW": 4.81, "RPBE": 7.04}, {"member": "C54-TiSi₂(111)", "note": "In DFT 1 of its 5 starts didn't stay whole, and the lowest of those became Ti(CH3)(Cp)* + CH3*, so this minimum may be a high and short-lived one, whose energy is no guide to how strongly the face binds it.", "rev-vdW-DF2": 5.41, "r²SCAN+rVV10": 6.03, "optB88-vdW": 5.28, "RPBE": 7.4}, {"member": "C54-TiSi₂(131)", "rev-vdW-DF2": 3.5, "r²SCAN+rVV10": 3.99, "optB88-vdW": 3.44, "RPBE": 5.96}, {"member": "TiN(100)", "rev-vdW-DF2": 4.64, "r²SCAN+rVV10": 5.01, "optB88-vdW": 4.42, "RPBE": 7.16}, {"member": "TiSi(210)", "rev-vdW-DF2": 4.55, "r²SCAN+rVV10": 5.14, "optB88-vdW": 4.49, "RPBE": 6.99}, {"member": "Ti₅Si₃(0001)", "note": "It has no spin in r²SCAN+rVV10, which would make the slab a stronger magnet. Its energy includes rev-vdW-DF2's change with spin less the clean slab's, of -0.02 eV. It had the program's warning on its electronic state: unconfirmed state.", "rev-vdW-DF2": 3.43, "r²SCAN+rVV10": 3.95, "optB88-vdW": 3.46, "RPBE": 6.21}], "agreement": {"margin": 0.05, "all methods but RPBE": {"on_each_member's_sign": {"agree": 7, "disagree": 0}, "on_each_pair's_order": {"agree": 19, "disagree": 1, "too_close_to_tell": 1}}, "all methods": {"on_each_member's_sign": {"agree": 7, "disagree": 0}, "on_each_pair's_order": {"agree": 16, "disagree": 3, "too_close_to_tell": 2}}, "r²SCAN+rVV10 against rev-vdW-DF2": {"on_each_member's_sign": {"agree": 7, "disagree": 0}, "on_each_pair's_order": {"agree": 19, "disagree": 1, "too_close_to_tell": 1}, "mean_difference": 0.493, "mean_absolute_difference_as_percent_of_the_mean_size": 10.9, "mean_absolute_difference_in_changes_between_members_as_percent_of_their_mean_size": 11.9}, "optB88-vdW against rev-vdW-DF2": {"on_each_member's_sign": {"agree": 7, "disagree": 0}, "on_each_pair's_order": {"agree": 19, "disagree": 1, "too_close_to_tell": 1}, "mean_difference": -0.0914, "mean_absolute_difference_as_percent_of_the_mean_size": 2.2, "mean_absolute_difference_in_changes_between_members_as_percent_of_their_mean_size": 9.6}, "RPBE against rev-vdW-DF2": {"on_each_member's_sign": {"agree": 7, "disagree": 0}, "on_each_pair's_order": {"agree": 17, "disagree": 2, "too_close_to_tell": 2}, "mean_difference": 2.33, "mean_absolute_difference_as_percent_of_the_mean_size": 51.5, "mean_absolute_difference_in_changes_between_members_as_percent_of_their_mean_size": 39.3}}}]}